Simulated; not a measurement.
{"formula": "Ca2In", "space_group": "Pnma", "property": "surface energy and work function", "of": {"face": "(1 0 0)", "terminations": ["Ca, with In at 0.38 Å beneath it as cut", "Ca, with Ca at 0.48 Å beneath it as cut"]}, "method": {"name": "r²SCAN on a slab", "program": "dft", "known_error": "In our r²SCAN tests, work functions were 0.2 eV too low on average and up to 0.7 (37 faces of 16 crystals), and five elements' mean surface energies within 21% of measurement; compounds' are untested."}, "notes": ["The surface stress is rough: in our test on one face of a metal, it went from 0.8 to 1.9 N/m with the mesh and the thickness.", "The cut breaks 18.8 Ca–Ca (3.67 to 3.91 Å) and 16.9 Ca–In (3.27 to 4.03 Å) bonds per nm², for the two new faces together.", "The slab's two sides differ, so its energy and stress are their means, and any pair of numbers is in the order of the terminations.", "The slab is bare and stoichiometric. A learned potential (PET-OMat) chose its cut and starting positions, from which r²SCAN relaxed it, with its middle held. A reconstruction may have been missed, and no other thickness was tried."], "caution": "The crystal's structure or ground state is in some doubt; see the notes after the results.", "values": {"mean_surface_energy_J_per_m2": 0.63, "work_function_eV": [2.89, 2.44], "mean_tensile_surface_stress_averaged_over_directions_N_per_m": 0.3, "outer_atoms_move_out_from_slab_middle_A": [{"Ca": -0.18}, {"Ca": -0.14}]}, "structure": {"cell": {"a": 7.24, "b": 5.368, "c": 9.917}, "sites": [["Ca", "4c", 0.0331, 0.25, 0.2008], ["Ca", "4c", 0.1738, 0.25, 0.5665], ["In", "4c", 0.2264, 0.25, 0.8888]], "relaxed_in": "r²SCAN", "starting_structure": "a measured one from the Crystallography Open Database", "slab": {"atoms": 24, "thickness_A": 14.5, "surface_cell": {"a": 5.37, "b": 9.92, "gamma": 90.0}}}, "ground_state": {"method": "r²SCAN", "program": "dft", "energy_above_hull_meV_per_atom": 0, "magnetic_order": "none"}, "notes_on_the_results": {"notes": ["The remaining notes are on the crystal's structure and ground state.", "Learned potentials relaxed some other structures of this formula and put them higher, and DFT didn't calculate them, so one may still be lower."]}, "run_times": {"this_property": ["The learned potential PET-OMat, first guess at the structure, which DFT may not use (12 atoms): 9 s on 4 vCPUs (AMD EPYC).", "The learned potential PET-OMat, screening and relaxations of candidate slabs, 4 runs (at most 112 atoms): from 25 s (1 face) to 5.9 min (14 faces) on 16 vCPUs (AMD EPYC), summing to 7.8 min.", "r²SCAN relaxation in a fixed cell, 5 runs (24 atoms, cell with vacuum): from 26 s (21 k-points, 4 steps) to 64 s (28 k-points, 4 steps) on 16 vCPUs (AMD EPYC), summing to 3.6 min.", "r²SCAN single point, 8 runs: from 17 s (12 atoms, 594 k-points) to 78 s (24 atoms, 88 k-points, cell with vacuum) on 16 vCPUs (AMD EPYC), summing to 5.5 min.", "Together these used 4.5 vCPU-hours.", "These runs were for 5 cuts of its faces together."]}}